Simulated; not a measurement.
{"formula": "CdTa(BF4)F6", "space_group": "P2_1/c", "property": "electric field gradients and quadrupole couplings", "method": {"name": "r²SCAN", "program": "dft", "known_error": "In our tests on 74 crystals, 83 quadrupole couplings of various elements lay typically 10% from the measured ones, and within 25% four times in five, though small ones can be far off."}, "notes": ["The gradients are for atoms at rest. Vzz is the tensor's principal value of largest size. A coupling is the size of eQVzz/h, for the isotope's tabulated quadrupole moment Q (Stone, IAEA, INDC(NDS)-0833, 2021). A site's number counts its element's sites in the structure's order.", "Spin–orbit coupling is left out, which can move the gradients at and beside Ta. In our tests it moved some heavy elements' by next to nothing, and Bi's in Bi₂Se₃ by over half.", "The remaining notes are on the crystal's structure and ground state.", "The gap of a halide in r²SCAN is typically 25 to 35% too narrow, by our tests."], "caution": "Some of these results are doubtful; see the notes after them.", "structure": {"cell": {"a": 8.256, "b": 9.415, "c": 8.826, "beta": 94.42}, "sites": [["Cd", "4e", 0.1764, 0.0242, 0.281], ["Ta", "4e", 0.3332, 0.0682, 0.7447], ["B", "4e", 0.0694, 0.7305, 0.5072], ["F", "4e", 0.0039, 0.182, 0.3892], ["F", "4e", 0.0508, 0.1554, 0.0793], ["F", "4e", 0.1006, 0.0621, 0.7504], ["F", "4e", 0.16, 0.6849, 0.9145], ["F", "4e", 0.1745, 0.6339, 0.5851], ["F", "4e", 0.2944, 0.0762, 0.5243], ["F", "4e", 0.3237, 0.2249, 0.244], ["F", "4e", 0.3365, 0.6289, 0.2405], ["F", "4e", 0.362, 0.0793, 0.9557], ["F", "4e", 0.4383, 0.5698, 0.78]], "relaxed_in": "r²SCAN", "starting_structure": "a calculated one from the Materials Project"}, "values": {"sites": {"Cd": {"Vzz_1e21_V_per_m2": 3.04, "asymmetry": 0.91}, "Ta": {"Vzz_1e21_V_per_m2": 9.41, "asymmetry": 0.76, "isotope": "181Ta", "quadrupole_coupling_size_MHz": 722, "highest_NQR_line_MHz": 145}, "B": {"Vzz_1e21_V_per_m2": 0.082, "asymmetry": 0.65, "Vzz_axis": "at 55° to its shortest bond (to F)", "isotope": "11B", "quadrupole_coupling_size_MHz": 0.081, "highest_NQR_line_MHz": 0.043}, "F1": {"Vzz_1e21_V_per_m2": 17.1, "asymmetry": 0.04}, "F2": {"Vzz_1e21_V_per_m2": 16.9, "asymmetry": 0.04}, "F3": {"Vzz_1e21_V_per_m2": 7.4, "asymmetry": 0.05}, "F4": {"Vzz_1e21_V_per_m2": 16.6, "asymmetry": 0.1}, "F5": {"Vzz_1e21_V_per_m2": 16.3, "asymmetry": 0.19}, "F6": {"Vzz_1e21_V_per_m2": 7.61, "asymmetry": 0.11}, "F7": {"Vzz_1e21_V_per_m2": 7.66, "asymmetry": 0.36}, "F8": {"Vzz_1e21_V_per_m2": 3.06, "asymmetry": 0.19}, "F9": {"Vzz_1e21_V_per_m2": 3.69, "asymmetry": 0.42}, "F10": {"Vzz_1e21_V_per_m2": 7.55, "asymmetry": 0.08}}}, "ground_state": {"method": "r²SCAN", "program": "dft", "energy_above_hull_meV_per_atom": 0, "magnetic_order": "none"}, "notes_on_the_results": {"notes": ["By Löwdin's projections, B's p orbital along the axis of Vzz holds 0.50 electrons, and the two across it 0.51 each on average. These counts move charge from anions to cations, so they compare only between sites with like neighbours, and to about 0.03 electron. In our tests an imbalance of under 0.2 electron followed the gradient poorly.", "Where the asymmetry is near 1, Vzz's sign and axis say little."]}, "run_times": {"this_property": ["r²SCAN single point with electric field gradients (52 atoms, 60 k-points): 23 s on 16 vCPUs (AMD EPYC).", "r²SCAN single point (52 atoms, 60 k-points): 56 s on 16 vCPUs (AMD EPYC).", "Together these used 21 vCPU-minutes."]}}